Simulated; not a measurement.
{"series": "Exchange of hydroxide, oxide or water for C₂H₂O₄, to give M(IV) with 2 × oxalate, at a net charge of −2", "what_changes": "the element M", "about": "These values are gathered from the members' own records, and the series may have further members that aren't given here. A pair of members is compared in the methods that have both. The methods disagree on it if two put it in opposite orders, each by more than any stated margin, and it's otherwise too close to tell if one is within that margin. Signs are counted likewise. A percentage is null where the mean size is within the margin. Agreement between methods doesn't show that they're right.", "quantities": [{"quantity": "log₁₀ K of exchange, with 12 outer waters", "methods_and_checks": ["Single points in def2-TZVPD and SMD water, with any CCSD(T) in a local approximation (DLPNO) and near its basis limit, on B3LYP-D4's structures and vibrations of the lowest forms that a learned potential proposed, at 25 °C. Any CCSD(T) has ωB97M-V's outer waters. All methods share their arrangements, which scatter by about 6 kJ/mol a solute, so small differences between members may be chance. We found too few measured constants of this sort to check it. As a rough guide, this is the check of our binding constants. Against 553 binding constants that were measured, or follow from measured constants, ωB97M-V's values with 12 outer waters were 2.5 powers of ten off on average (50% of their mean size), with a mean error of +1.8.", {"for": ["Ti"], "about": "The local approximation can err more for a metal's oxo ions than for other species. On seven such reactions it was within 0.04 eV of canonical CCSD(T) for four, and off by 1.0, 2.2 and 2.3 powers of ten for the rest, the last being for HMnO₄'s pKa with no outer waters, which it puts at −2.0 against the canonical −4.3 (about 50% off)."}], "members": [{"member": "Si", "note": "[Si(C₂O₄)(OH)₄]²⁻ + C₂H₂O₄ ⇌ [Si(C₂O₄)₂(OH)₂]²⁻ + 2 H₂O.", "ωB97M-V": 12.0, "PBE0-D3(BJ)": 13.1, "r²SCAN-D4": 10.3, "CCSD(T)": 12.7}, {"member": "Ti", "note": "[TiO(C₂O₄)(OH)₂]²⁻ + C₂H₂O₄ ⇌ [Ti(C₂O₄)₂(OH)₂]²⁻ + H₂O.", "ωB97M-V": 13.5, "PBE0-D3(BJ)": 13.0, "r²SCAN-D4": 12.5}, {"member": "Ge", "note": "[Ge(C₂O₄)(OH)₄]²⁻ + C₂H₂O₄ ⇌ [Ge(C₂O₄)₂(OH)₂]²⁻ + 2 H₂O.", "ωB97M-V": 11.5, "PBE0-D3(BJ)": 12.2, "r²SCAN-D4": 10.4, "CCSD(T)": 12.4}, {"member": "Hf", "note": "[Hf(C₂O₄)(OH)₄]²⁻ + C₂H₂O₄ ⇌ [Hf(C₂O₄)₂(OH)₂(H₂O)]²⁻ + H₂O.", "ωB97M-V": 18.1, "PBE0-D3(BJ)": 16.9, "r²SCAN-D4": 16.6, "CCSD(T)": 17.9}]}, {"quantity": "log₁₀ K of exchange, with no outer waters", "methods_and_checks": ["Single points in def2-TZVPD and SMD water, with any CCSD(T) in a local approximation (DLPNO) and near its basis limit, on B3LYP-D4's structures and vibrations of the lowest forms that a learned potential proposed, at 25 °C. Each species' form was chosen by ωB97M-V, allowing for outer waters, and so needn't be its lowest without them, or in another method. We found too few measured constants of this sort to check it. As a rough guide, this is the check of our binding constants. Against 553 binding constants that were measured, or follow from measured constants, ωB97M-V's values with no outer waters were 9.3 powers of ten off on average (185% of their mean size), with a mean error of +9.3.", {"for": ["Ti"], "about": "The local approximation can err more for a metal's oxo ions than for other species. On seven such reactions it was within 0.04 eV of canonical CCSD(T) for four, and off by 1.0, 2.2 and 2.3 powers of ten for the rest, the last being for HMnO₄'s pKa with no outer waters, which it puts at −2.0 against the canonical −4.3 (about 50% off)."}], "members": [{"member": "Si", "note": "[Si(C₂O₄)(OH)₄]²⁻ + C₂H₂O₄ ⇌ [Si(C₂O₄)₂(OH)₂]²⁻ + 2 H₂O.", "ωB97M-V": 18.6, "PBE0-D3(BJ)": 19.2, "r²SCAN-D4": 18.3, "LC-ωPBE-D3(BJ)": 19.8, "CCSD(T)": 19.3}, {"member": "Ti", "note": "[TiO(C₂O₄)(OH)₂]²⁻ + C₂H₂O₄ ⇌ [Ti(C₂O₄)₂(OH)₂]²⁻ + H₂O.", "ωB97M-V": 17.5, "PBE0-D3(BJ)": 17.7, "r²SCAN-D4": 18.8, "LC-ωPBE-D3(BJ)": 17.0}, {"member": "Ge", "note": "[Ge(C₂O₄)(OH)₄]²⁻ + C₂H₂O₄ ⇌ [Ge(C₂O₄)₂(OH)₂]²⁻ + 2 H₂O.", "ωB97M-V": 17.0, "PBE0-D3(BJ)": 17.5, "r²SCAN-D4": 16.7, "LC-ωPBE-D3(BJ)": 18.1, "CCSD(T)": 17.8}, {"member": "Hf", "note": "[Hf(C₂O₄)(OH)₄]²⁻ + C₂H₂O₄ ⇌ [Hf(C₂O₄)₂(OH)₂(H₂O)]²⁻ + H₂O.", "ωB97M-V": 18.8, "PBE0-D3(BJ)": 18.0, "r²SCAN-D4": 18.4, "LC-ωPBE-D3(BJ)": 18.6, "CCSD(T)": 18.5}]}, {"quantity": "the product's shortest bond from the centre to that ligand, in Å", "methods_and_checks": ["B3LYP-D4 in C-PCM water, with no outer waters. Each species' form was chosen by ωB97M-V, allowing for outer waters, and so needn't be its lowest without them, or in another method."], "members": [{"member": "Si", "note": "In [Si(C₂O₄)₂(OH)₂]²⁻.", "B3LYP-D4": 1.833}, {"member": "Ti", "note": "In [Ti(C₂O₄)₂(OH)₂]²⁻.", "B3LYP-D4": 2.016}, {"member": "Ge", "note": "In [Ge(C₂O₄)₂(OH)₂]²⁻.", "B3LYP-D4": 1.949}, {"member": "Hf", "note": "In [Hf(C₂O₄)₂(OH)₂(H₂O)]²⁻.", "B3LYP-D4": 2.181}]}]}